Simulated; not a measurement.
{"material": "amorphous SiO₂/largely crystalline HfO₂ with an oxide layer of 50% P and 50% Y", "family": "dipole layers between amorphous silica and largely crystalline hafnia", "design": {"dopant": "P", "codopant": "Y", "share": 50}, "added_cations_1e14_per_cm2": {"P": 3.63, "Y": 3.63}, "method": "Learned potentials made this structure. NEP89 quenched the two films, and PET-MAD relaxed them, and then, with every mass set to 25 u, melted the middle of the stack at 5000 K, held it at 3200 K for 4.5 ps, cooled it to 1400 K in 9 ps and then to 100 K, and relaxed it. r²SCAN at 500 eV (PAW, Γ point, dipole correction) then relaxed it for up to 12 steps, towards 0.12 eV/Å. Atoms tagged 0 stayed where the potentials put them, and those tagged 2 moved as one body. A threshold shift is the vacuum step of a blank, which is the same stack with a layer of HfO₂, less this stack's. In trials with P alone, no chain of bonds joined the silica to the hafnia in 3 of 16 cells. The shift of such a cell is that of two separate faces with the oxide between them, and not of a bonded gate stack.", "check_against_measurements": "This method missed its check: for six elements, differences between mean shifts were 0.32 V off, where 0.25 was allowed and predicting no change gives 0.44. That supports a large change's direction, and not its size. The other quantities are unchecked. No measured shift was compared for P. Measured with Y alone, in other stacks: −0.14 V for 0.1 nm of its oxide, and −0.22 V for 0.7 nm (Zheng et al., IEEE Transactions on Electron Devices, 2022).", "limits": "There is no silicon channel, gate metal or fixed charge, and the layer was put at the interface by hand. The potentials have no explicit long-range electrostatics. PET-MAD's energies favour large dipoles more than r²SCAN's do, so it probably exaggerates differences between layers. The slab's free faces can set its gap.", "note": "This is one small glass. Its step scatters by about 0.8 V from glass to glass, so only the mean of many is a prediction. A state's shares are as the DFT code divides it among the atoms, and another division would give other shares.", "caution": "Some of these results are doubtful; see the notes after them.", "zero_of_the_shifts": "The blank only adds HfO₂ to HfO₂, which should shift nothing, yet its vacuum step lies 0.26 ± 0.05 V from that of the stack with no layer, for an unknown cause. So the zero of these shifts is unsure by about that much, and those from the blank were mostly more negative than the measured ones.", "threshold_shift_of_all_cells_V": {"mean": -0.352, "standard_error": 0.103, "cells": 126, "mean_from_the_stack_with_no_layer": -0.091}, "r2SCAN": {"vacuum_step_hafnia_less_silica_eV": 0.32, "slab_gap_eV": 3.641, "highest_filled_state_shares": {"Si": 0.0, "O": 0.95, "Hf": 0.05, "Y": 0.0, "P": 0.0}, "lowest_empty_state_shares": {"Si": 0.3, "O": 0.68, "Hf": 0.0, "Y": 0.02, "P": 0.0}, "threshold_shift_V": -2.104, "largest_force_left_eV_per_angstrom": 0.322, "dopants": {"P": {"effective_coordination_number": 3.92, "oxygen_bond_angstrom": 1.539, "share_of_its_oxygens_on_Si": 0.12, "share_of_its_oxygens_on_Hf": 0.5}, "Y": {"effective_coordination_number": 4.77, "oxygen_bond_angstrom": 2.218, "share_of_its_oxygens_on_Si": 0.21, "share_of_its_oxygens_on_Hf": 0.47}}, "Si_O_Si_bridges": 45, "oxygens_on_one_Si": 6, "O_O_bonds": 0}, "structure_from_the_learned_potentials": {"cell_angstrom": [10.5, 10.5, 30.0], "elements": "Si Si Si O O Si O Si O O O O O Si O Si O Si O O O Si O O Si O O O O O Si Si Si O Si Si O Si O O O O Si O Si O O O O O Si Si O O O Si Si O O O Si O O Si O O O O O O O O O O Hf O Hf Hf Hf O O Hf O O O O O O Hf Hf O Hf Hf O O Hf Hf O O Hf Hf Hf O O O Hf O Hf O Hf Hf O O O O O Hf O O Hf O O O O O O O O O O Hf O O O O O Hf O O Hf O O O Hf O O Y O O P O O O O O O O Y P P O Y O O P O O Y", "tags": "011111111000010101011101111100100011001111100111110000000001000010010111211122221121122112212122121221212111221211121122111121211211222121222221111111111111111111111111", "positions_angstrom": [[6.223, 4.49, 6.627], [5.713, 4.316, 9.603], [8.151, 2.771, 10.469], [1.997, 2.112, 13.827], [9.387, 8.067, 13.0], [2.694, 4.662, 10.327], [1.265, 4.62, 9.49], [8.108, 7.146, 12.461], [8.647, 5.665, 12.272], [4.187, 0.811, 5.976], [7.568, 8.087, 6.078], [6.368, 3.982, 8.155], [7.666, 4.291, 5.879], [3.567, 7.57, 11.312], [9.73, 7.758, 7.559], [4.539, 0.982, 12.17], [4.166, 2.169, 8.17], [7.508, 0.68, 12.255], [9.373, 4.705, 7.813], [8.253, 2.105, 11.938], [3.39, 0.102, 12.953], [2.124, 0.459, 13.918], [4.89, 8.663, 6.431], [2.005, 5.705, 15.869], [9.954, 9.582, 12.794], [5.959, 5.824, 10.038], [7.441, 7.708, 11.077], [7.192, 10.444, 10.852], [3.679, 10.112, 8.27], [10.27, 10.38, 7.287], [7.536, 0.212, 9.299], [9.988, 9.17, 8.3], [6.169, 7.696, 6.887], [6.127, 0.39, 8.452], [6.228, 7.408, 10.045], [2.926, 3.287, 13.076], [9.416, 6.224, 5.53], [9.2, 7.764, 6.024], [9.504, 3.697, 10.202], [2.138, 3.926, 11.729], [2.423, 8.687, 11.123], [0.289, 7.139, 10.686], [0.937, 8.582, 10.499], [8.571, 9.499, 8.978], [10.389, 3.931, 8.826], [4.876, 8.128, 10.552], [8.275, 1.673, 9.271], [6.66, 3.398, 10.538], [2.967, 6.207, 10.625], [8.626, 10.454, 13.156], [9.216, 4.729, 6.183], [3.746, 9.859, 6.65], [6.428, 7.874, 8.51], [5.076, 3.48, 6.021], [2.205, 9.547, 6.109], [0.645, 10.102, 5.953], [0.906, 2.618, 6.284], [0.977, 9.071, 8.921], [0.717, 1.18, 5.482], [4.199, 2.529, 12.454], [3.995, 2.358, 6.55], [5.842, 6.102, 6.589], [2.51, 2.918, 6.158], [4.596, 0.791, 8.933], [4.468, 0.816, 10.548], [0.59, 2.769, 7.904], [10.373, 3.712, 5.607], [10.497, 9.708, 11.272], [10.183, 8.895, 5.258], [4.097, 4.051, 9.813], [6.0, 0.741, 12.863], [3.94, 7.233, 12.816], [9.684, 4.641, 22.919], [6.182, 0.876, 18.978], [7.515, 4.721, 19.221], [2.72, 6.054, 19.089], [0.935, 0.506, 23.212], [6.184, 8.415, 24.309], [2.68, 3.168, 24.312], [6.184, 9.888, 22.92], [0.422, 3.774, 17.199], [9.62, 2.104, 20.653], [6.183, 1.916, 22.727], [10.279, 6.505, 18.817], [3.044, 8.963, 19.774], [4.432, 1.872, 24.684], [0.934, 1.876, 24.685], [4.618, 0.657, 21.018], [6.014, 2.191, 20.594], [9.683, 3.17, 24.312], [2.685, 9.891, 22.926], [9.785, 7.422, 20.587], [6.18, 3.167, 24.311], [5.983, 6.044, 19.096], [0.934, 7.124, 24.685], [9.687, 8.419, 24.314], [4.396, 10.356, 19.164], [2.684, 1.919, 22.726], [1.592, 9.059, 17.298], [4.433, 0.505, 23.211], [4.431, 5.753, 23.205], [7.726, 10.029, 19.442], [6.187, 7.165, 22.722], [4.417, 6.338, 21.064], [7.929, 1.872, 24.683], [1.169, 9.912, 19.375], [4.563, 3.54, 20.938], [1.039, 4.836, 18.79], [7.934, 7.122, 24.678], [0.933, 5.758, 23.209], [6.283, 7.316, 20.626], [0.93, 4.319, 24.738], [7.872, 3.226, 20.57], [2.847, 3.68, 18.386], [2.563, 0.797, 18.683], [4.432, 4.313, 24.733], [3.498, 6.443, 14.537], [0.912, 5.993, 21.083], [9.69, 1.921, 22.728], [2.684, 8.417, 24.312], [2.49, 0.236, 15.536], [8.353, 10.065, 17.204], [7.987, 8.482, 20.784], [7.904, 0.697, 21.072], [7.932, 4.314, 24.734], [7.955, 5.987, 20.876], [9.686, 9.891, 22.925], [5.92, 8.891, 19.42], [8.43, 5.209, 17.608], [6.183, 4.638, 22.92], [2.539, 7.228, 20.683], [0.571, 0.676, 20.818], [4.435, 7.12, 24.678], [2.682, 7.168, 22.725], [9.694, 7.17, 22.726], [0.924, 8.53, 20.879], [7.932, 5.753, 23.207], [5.946, 3.527, 18.814], [2.68, 4.641, 22.923], [7.933, 0.503, 23.212], [4.436, 9.562, 24.736], [7.932, 9.563, 24.737], [0.936, 9.567, 24.742], [4.326, 4.674, 19.404], [0.738, 10.139, 13.679], [5.317, 6.407, 15.323], [0.175, 5.459, 11.935], [8.444, 1.999, 16.414], [8.984, 1.273, 18.8], [9.104, 0.926, 17.256], [1.355, 6.51, 13.653], [10.149, 6.48, 15.617], [0.212, 3.556, 20.001], [0.109, 0.82, 17.004], [7.436, 5.15, 14.946], [2.999, 8.293, 15.347], [0.232, 4.455, 14.348], [9.054, 4.06, 15.936], [6.826, 6.53, 15.042], [2.8, 9.347, 16.407], [6.937, 7.222, 13.616], [1.922, 2.178, 17.118], [4.077, 9.694, 17.144], [3.395, 4.474, 13.994], [0.81, 5.776, 14.916], [9.708, 9.033, 19.066], [7.457, 7.463, 16.058], [9.291, 7.68, 17.194]]}, "structure_after_r2SCAN": {"cell_angstrom": [10.5, 10.5, 30.0], "elements": "Si Si Si O O Si O Si O O O O O Si O Si O Si O O O Si O O Si O O O O O Si Si Si O Si Si O Si O O O O Si O Si O O O O O Si Si O O O Si Si O O O Si O O Si O O O O O O O O O O Hf O Hf Hf Hf O O Hf O O O O O O Hf Hf O Hf Hf O O Hf Hf O O Hf Hf Hf O O O Hf O Hf O Hf Hf O O O O O Hf O O Hf O O O O O O O O O O Hf O O O O O Hf O O Hf O O O Hf O O Y O O P O O O O O O O Y P P O Y O O P O O Y", "tags": "011111111000010101011101111100100011001111100111110000000001000010010111211122221121122112212122121221212111221211121122111121211211222121222221111111111111111111111111", "positions_angstrom": [[6.223, 4.49, 6.627], [5.698, 4.34, 9.6], [8.129, 2.779, 10.443], [1.91, 2.236, 13.715], [9.359, 8.13, 12.982], [2.682, 4.751, 10.274], [1.248, 4.635, 9.456], [8.04, 7.23, 12.509], [8.543, 5.732, 12.339], [4.187, 0.811, 5.976], [7.568, 8.087, 6.078], [6.368, 3.982, 8.155], [7.666, 4.291, 5.879], [3.533, 7.599, 11.228], [9.73, 7.758, 7.559], [4.483, 1.075, 12.157], [4.166, 2.169, 8.17], [7.446, 0.722, 12.242], [9.373, 4.705, 7.813], [8.236, 2.12, 11.911], [3.322, 0.213, 12.934], [2.023, 0.592, 13.844], [4.89, 8.663, 6.431], [1.855, 5.819, 15.788], [9.887, 9.645, 12.734], [5.958, 5.845, 10.038], [7.402, 7.753, 11.093], [7.167, 10.474, 10.839], [3.679, 10.112, 8.27], [10.27, 10.38, 7.287], [7.536, 0.216, 9.293], [9.988, 9.17, 8.3], [6.169, 7.696, 6.887], [6.127, 0.39, 8.452], [6.21, 7.434, 10.052], [2.903, 3.408, 13.055], [9.416, 6.224, 5.53], [9.2, 7.764, 6.024], [9.485, 3.706, 10.191], [2.155, 4.104, 11.718], [2.39, 8.733, 11.136], [0.27, 7.154, 10.682], [0.911, 8.598, 10.502], [8.571, 9.499, 8.978], [10.389, 3.931, 8.826], [4.86, 8.184, 10.52], [8.273, 1.68, 9.249], [6.638, 3.402, 10.522], [2.969, 6.316, 10.382], [8.547, 10.476, 13.137], [9.216, 4.729, 6.183], [3.746, 9.859, 6.65], [6.428, 7.874, 8.51], [5.076, 3.48, 6.021], [2.205, 9.547, 6.109], [0.645, 10.102, 5.953], [0.906, 2.618, 6.284], [0.977, 9.071, 8.921], [0.717, 1.18, 5.482], [4.161, 2.63, 12.421], [3.995, 2.358, 6.55], [5.842, 6.102, 6.589], [2.51, 2.918, 6.158], [4.596, 0.791, 8.933], [4.441, 0.865, 10.538], [0.59, 2.769, 7.904], [10.373, 3.712, 5.607], [10.436, 9.737, 11.211], [10.183, 8.895, 5.258], [4.08, 4.091, 9.785], [5.944, 0.821, 12.836], [3.88, 7.121, 12.699], [9.146, 4.756, 22.752], [5.657, 0.972, 18.796], [6.995, 4.746, 19.126], [2.174, 6.198, 18.918], [0.397, 0.621, 23.045], [5.646, 8.529, 24.142], [2.142, 3.283, 24.144], [5.646, 10.003, 22.753], [0.142, 3.927, 16.978], [9.039, 2.255, 20.512], [5.645, 2.031, 22.559], [9.768, 6.724, 18.548], [2.51, 9.078, 19.625], [3.894, 1.986, 24.517], [0.396, 1.991, 24.517], [4.092, 0.738, 20.865], [5.428, 2.297, 20.451], [9.145, 3.285, 24.144], [2.147, 10.006, 22.758], [9.276, 7.569, 20.395], [5.642, 3.281, 24.144], [5.506, 6.135, 18.924], [0.396, 7.239, 24.518], [9.149, 8.534, 24.146], [3.931, 10.398, 19.035], [2.146, 2.033, 22.559], [1.123, 9.057, 16.95], [3.895, 0.619, 23.044], [3.893, 5.868, 23.037], [7.213, 10.144, 19.245], [5.649, 7.279, 22.555], [3.892, 6.45, 20.883], [7.391, 1.986, 24.515], [0.695, 10.149, 19.276], [4.03, 3.673, 20.859], [0.486, 4.996, 18.655], [7.396, 7.236, 24.511], [0.395, 5.872, 23.041], [5.798, 7.394, 20.453], [0.392, 4.433, 24.571], [7.274, 3.324, 20.534], [2.304, 3.777, 18.427], [2.2, 0.89, 18.517], [3.894, 4.427, 24.565], [3.365, 6.556, 14.49], [0.36, 6.121, 20.87], [9.152, 2.035, 22.56], [2.146, 8.532, 24.144], [2.246, 0.371, 15.479], [8.057, 10.228, 16.993], [7.492, 8.588, 20.558], [7.395, 0.776, 20.879], [7.394, 4.429, 24.566], [7.464, 6.098, 20.719], [9.148, 10.006, 22.757], [5.432, 8.975, 19.277], [8.117, 4.732, 17.625], [5.645, 4.753, 22.752], [2.003, 7.364, 20.523], [0.075, 0.884, 20.656], [3.897, 7.234, 24.511], [2.144, 7.283, 22.557], [9.156, 7.285, 22.558], [0.4, 8.681, 20.736], [7.394, 5.868, 23.04], [5.365, 3.609, 18.713], [2.142, 4.755, 22.756], [7.395, 0.618, 23.044], [3.898, 9.676, 24.569], [7.394, 9.678, 24.57], [0.398, 9.681, 24.574], [3.806, 4.819, 19.333], [0.645, 10.271, 13.585], [5.15, 6.784, 15.325], [0.066, 5.472, 11.941], [8.525, 2.019, 16.054], [8.353, 1.522, 18.603], [8.814, 1.061, 17.185], [1.234, 6.592, 13.569], [9.965, 6.52, 15.51], [-0.444, 3.722, 19.807], [-0.159, 0.854, 17.36], [7.107, 5.3, 14.926], [2.68, 8.452, 15.046], [0.125, 4.543, 14.208], [8.803, 4.179, 15.76], [6.676, 6.737, 15.081], [2.429, 9.386, 16.214], [6.899, 7.447, 13.668], [1.594, 2.342, 17.054], [3.647, 9.569, 17.068], [3.363, 4.546, 14.038], [0.66, 5.861, 14.83], [9.276, 9.256, 18.938], [7.401, 7.544, 16.135], [9.358, 8.169, 16.942]]}, "notes_on_the_results": {"known_limit": "The melt's height was fixed by an assumed volume for each oxide, mostly near its crystal's, so the added thickness largely repeats that input, and says little about which volumes suit a glass. Also, the blank's own HfO₂ opens about two Si–O–Si bridges a cell, and leaves about four more oxygens on one Si, so a gain in bridges against the blank needn't mean that a layer makes any. "}, "run_times": ["melt and quench of 2 cells with the learned potential PET-MAD, 64 runs (168 atoms): 2,067 to 4,628 s each on 4 vCPUs (AMD EPYC, Intel Xeon).", "r²SCAN relaxation, 128 runs (168 atoms): 126 to 1,154 s each on 16 vCPUs (AMD EPYC, Intel Xeon).", "HSE06 single point, 4 runs (168 atoms): 426 to 1,003 s each on 16 vCPUs (AMD EPYC, Intel Xeon)."]}